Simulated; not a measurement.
{"formula": "HfV6Sn4", "space_group": "R-3m", "property": "a calculation that gave no result", "of": {"calculation": "small strains"}, "method": {"name": "small strains, for the crystal as relaxed in r²SCAN", "program": "The DFT code for the ground state"}, "notes": ["The remaining notes are on the crystal's structure and ground state.", "r²SCAN can give a metal moments that are too large, or that the real one lacks, and can choose the wrong order."], "caution": "The crystal's structure or ground state is in some doubt; see the notes after the results.", "structure": {"cell": {"a": 5.494, "c": 21.807}, "sites": [["Hf", "3a", 0, 0, 0], ["V", "18h", 0.1531, 0.8469, 0.4389], ["Sn", "6c", 0, 0, 0.1298], ["Sn", "6c", 0, 0, 0.3296]], "relaxed_in": "r²SCAN", "starting_structure": "a calculated one from the Open Quantum Materials Database"}, "ground_state": {"method": "r²SCAN", "program": "dft", "energy_above_hull_meV_per_atom": 55, "magnetic_order": "ferrimagnetic", "kind_of_order_is_decided_in_this_method": false}, "notes_on_the_results": {"notes": ["A strained cell's electrons did not reach self-consistency.", "The remaining notes are on the crystal's structure and ground state.", "The magnetic order is undecided, since the lowest states are too close to rank with confidence.", "In its magnetic order, a distortion strains the crystal by up to 0.4% and shifts atoms by up to 0.03 Å, which is averaged out in the structure that is given."]}, "run_times": {"this_calculation": ["r²SCAN relaxation in a fixed cell for the elastic constants, 8 runs (11 atoms, 10×10×10 k-mesh, spin-polarised): from 81 s (4 steps) to 11 min (11 steps) on 16 vCPUs, summing to 27 min.", "r²SCAN relaxation in a fixed cell for the elastic constants, with its SCF unconverged, 4 runs (11 atoms, 10×10×10 k-mesh, spin-polarised, 1 step): 26 to 52 min each on 16 vCPUs (AMD EPYC), summing to 2.4 h.", "Together these used 46 vCPU-hours."]}}